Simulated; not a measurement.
{"formula": "ScTiRu2", "space_group": "Fm-3m", "property": "surface energy and work function", "of": {"face": "(1 0 0)", "termination": "half a plane of Ru, with ScTi at 1.56 Å beneath it as cut"}, "method": {"name": "r²SCAN on a slab", "program": "dft", "known_error": "In our r²SCAN tests, work functions were 0.2 eV too low on average and up to 0.7 (37 faces of 16 crystals), and five elements' mean surface energies within 21% of measurement; compounds' are untested."}, "notes": ["The surface stress is rough: in our test on one face of a metal, it went from 0.8 to 1.9 N/m with the mesh and the thickness.", "The cut leaves half of one plane on each side, and a face that ends in a whole plane can have very different values.", "The cut breaks 20.5 Ru–Ru (3.12 Å), 20.5 Sc–Ru (2.71 Å), 20.5 Ti–Ru (2.71 Å) and 10.2 Sc–Ti (3.12 Å) bonds per nm², for the two new faces together.", "The slab is bare and stoichiometric. A learned potential (PET-OMat) chose its cut and starting positions, from which r²SCAN relaxed it. A reconstruction may have been missed, and no other thickness was tried."], "structure": {"cell": {"a": 6.248}, "sites": [["Sc", "4a", 0, 0, 0], ["Ti", "4b", 0.5, 0.5, 0.5], ["Ru", "8c", 0.25, 0.25, 0.25]], "relaxed_in": "r²SCAN", "starting_structure": "a calculated one from the Materials Project", "slab": {"atoms": 40, "thickness_A": 15.6, "surface_cell": {"a": 6.25, "b": 6.25, "gamma": 90.0}}}, "values": {"surface_energy_J_per_m2": 2.53, "work_function_eV": 3.83, "tensile_surface_stress_averaged_over_directions_N_per_m": 1.6, "outer_atoms_move_out_from_slab_middle_A": {"Ru": -0.27}}, "ground_state": {"method": "r²SCAN", "program": "dft", "energy_above_hull_meV_per_atom": 23, "magnetic_order": "none"}, "notes_on_the_results": {"notes": ["Another cut of this face gives 2.76 J/m², as the mean of its two sides.", "The remaining notes are on the crystal's structure and ground state.", "The crystal lies 23 meV per atom above another structure of this formula, one from OQMD in space group P4/mmm."]}, "run_times": {"this_property": ["The learned potential PET-OMat, first guess at the structure, which DFT may not use (4 atoms): 11 s on 4 vCPUs (Intel Xeon).", "The learned potential PET-OMat, screening and relaxations of candidate slabs, 3 runs (at most 112 atoms): from 20 s (1 face) to 49 s (8 faces) on 16 vCPUs, summing to 91 s.", "r²SCAN relaxation in a fixed cell (28 atoms, 54 k-points, cell with vacuum, 5 steps): 97 s on 4 vCPUs (Intel Xeon 6975P-C).", "r²SCAN relaxation in a fixed cell, 5 runs (cell with vacuum): from 12 s (16 atoms, 81 k-points, 4 steps) to 84 s (32 atoms, 45 k-points, 7 steps) on 16 vCPUs (Intel Xeon), summing to 4.5 min.", "r²SCAN single point, 7 runs: from 36 s (4 atoms, 3,510 k-points) to 6.6 min (32 atoms, 104 k-points, cell with vacuum) on 4 vCPUs, summing to 13 min.", "r²SCAN single point, 4 runs (cell with vacuum): from 26 s (16 atoms, 169 k-points) to 57 s (32 atoms, 104 k-points) on 16 vCPUs, summing to 2.9 min.", "Together these used 3.3 vCPU-hours.", "These runs were for 6 cuts of its faces together."]}}